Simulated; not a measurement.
{"formula": "Mg8Pd2Zn", "space_group": "C2/m", "property": "relaxed structure and formation energy", "method": {"name": "r²SCAN", "program": "dft", "known_error": "On alloys and other crystals with few anions or none in our tests, it missed measured formation enthalpies by 0.05 eV per atom and volumes by 1.5% on average. Its competing phases and elements may have used any of our builds. Put on one zero, their energies agreed within 0.13 meV per atom in nine of ten, but about one magnetic run in fifty ended in another state."}, "notes": ["A learned potential took the relaxation's first steps, and DFT finished it. No distortion of lower symmetry was looked for, except any that an order of spins or orbitals brings, so the crystal may be unstable against one.", "The hull is built from a list of measured and predicted phases of these elements, in the same method. Most of those were relaxed by a learned potential and then loosely by DFT, which in a few left the potential's cell as it was.", "In our tests the cohesive energies of 22 transition metals missed by 0.4 eV per atom on average, and a compound carries its elements' errors in proportion.", "The states at the Fermi level are averaged over about 0.1 eV.", "A label such as Mg1 counts that element's sites, in the structure's order.", "The formation energy is relative to hcp Mg, fcc Pd (ferromagnetic in r²SCAN, unlike the real metal; the moments lower that metal by about 10 meV per Pd atom) and hcp Zn.", "Our list of phases has no other structure of this formula, so none was compared."], "values": {"formation_energy_eV_per_atom": -0.307, "energy_above_hull_meV_per_atom": 30, "cohesive_energy_eV_per_atom": 2.43, "band_gap_eV": 0.0, "states_at_fermi_level_per_eV_per_atom": 0.31, "unenhanced_sommerfeld_coefficient_mJ_per_K2_per_mol_of_atoms": 0.72, "density_g_per_cm3": 3.75, "volume_Å3_per_atom": 19.04, "magnetic_order": "none", "dimensions_of_bonding": 3, "is_polar": false, "nearest_neighbours_Å": {"Mg–Pd": 2.69, "Mg–Zn": 2.78}, "neighbours": {"Mg1": "2 Pd at 2.71 Å, 1 Zn at 2.78 Å and 6 Mg (1 at 2.97, 1 at 2.99 and 4 at 3.00 Å)", "Mg2": "3 Pd (1 at 2.69 and 2 at 2.91 Å), 1 Zn at 2.79 Å and 8 Mg at 2.95 to 3.18 Å [distorted cuboctahedron]", "Mg3": "3 Pd (1 at 2.71 and 2 at 2.94 Å) and 8 Mg at 2.95 to 3.26 Å", "Mg4": "1 Pd at 2.69 Å, 2 Zn at 2.90 Å and 7 Mg at 3.00 to 3.26 Å", "Pd": "9 Mg at 2.69 to 2.94 Å", "Zn": "8 Mg (2 at 2.78, 2 at 2.79 and 4 at 2.90 Å) [distorted cube]"}, "lowest_mixture_of_other_formulas": [{"formula": "Mg4PdZn", "space_group": "I422", "share_of_atoms": 0.545, "formation_energy_eV_per_atom": -0.331, "structure_is_from": "Alexandria"}, {"formula": "Mg26Pd7", "space_group": "Fm-3", "share_of_atoms": 0.429, "formation_energy_eV_per_atom": -0.366, "structure_is_by_analogy": true}, {"formula": "Mg", "share_of_atoms": 0.026}], "energy_above_that_mixture_meV_per_atom": 30}, "structure": {"cell": {"a": 15.147, "b": 4.535, "c": 6.609, "beta": 112.72}, "sites": [["Mg", "4i", 0.11, 0, 0.4474], ["Mg", "4i", 0.1702, 0, 0.9313], ["Mg", "4i", 0.3173, 0, 0.7419], ["Mg", "4i", 0.4749, 0, 0.2457], ["Pd", "4i", 0.3144, 0, 0.3291], ["Zn", "2a", 0, 0, 0]], "relaxed_in": "r²SCAN", "before_relaxation": {"source": "a calculated one from the Alexandria database", "space_group": "C2/m", "cell": {"a": 15.265, "b": 4.54, "c": 6.754, "beta": 113.85}, "sites": [["Mg", "4i", 0.1086, 0, 0.4478], ["Mg", "4i", 0.1709, 0, 0.9294], ["Mg", "4i", 0.3171, 0, 0.7395], ["Mg", "4i", 0.4746, 0, 0.2486], ["Pd", "4i", 0.3151, 0, 0.3307], ["Zn", "2a", 0, 0, 0]]}}, "notes_on_the_results": {"notes": ["No moments survive from a start with parallel spins."]}, "run_times": {"relaxation_and_ground_state": ["The learned potential PET-MAD, first guess at the structure, which DFT may not use (11 atoms): 13 s on 4 vCPUs (AMD EPYC).", "r²SCAN single point, 2 runs (11 atoms): 10 s (160 k-points, light settings) and 12 s (48 k-points, spin-polarised) on 4 vCPUs (AMD EPYC).", "r²SCAN single point, 2 runs (11 atoms): 9 s (160 k-points, spin-polarised, light settings) and 11 s (432 k-points) on 16 vCPUs (AMD EPYC).", "r²SCAN relaxation, 2 runs (11 atoms): 8 s (200 k-points, 5 steps) and 18 s (432 k-points, 4 steps) on 16 vCPUs (AMD EPYC).", "r²SCAN single point with band energies (11 atoms, 243 k-points, bands at 282 k-points): 15 s on 16 vCPUs (AMD EPYC).", "Together these used 19 vCPU-minutes."]}}